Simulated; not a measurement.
{"formula": "SrEuI4", "space_group": "P2/m", "property": "Mössbauer parameters", "of": {"nucleus": "151Eu"}, "method": {"name": "r²SCAN+rVV10", "program": "dft", "known_error": "In our tests its isomer shifts missed 26 measured ones by 1.3 mm/s on average, of a range of 14."}, "notes": ["The parameters are for atoms at rest. Velocities are for the γ ray of 21.54 keV. The coupling is eQVzz, for the ground level's tabulated quadrupole moment Q of +903 mb (Stone, IAEA, INDC(NDS)-0833, 2021).", "The isomer shift is against EuF₃, from the density at the nucleus by a straight line that is fitted to the measured shifts of 26 sites. It spreads the shifts of Eu(II) about half as widely again as they are measured. For Eu(III) it has held only in oxides and a fluoride. Beside Cl and Br, r²SCAN left that ion partly divalent, and its shift 4 mm/s too low. We haven't compared this nucleus's calculated couplings with measured ones.", "Spin–orbit coupling is left out, which can move the gradients at and beside Eu and I. In our tests it moved some heavy elements' by next to nothing, and Bi's in Bi₂Se₃ by over half.", "The gradients are those of the magnetic state, whose order, uneven filling of the orbitals or slight distortion can give a site a gradient or an asymmetry that the structure's symmetry forbids.", "The remaining notes are on the crystal's structure and ground state.", "r²SCAN can make the volume of a compound of divalent Eu 5% too small.", "r²SCAN puts europium's filled 4f states too high, so the real gap may be much wider than r²SCAN's.", "With spin–orbit coupling a gap in r²SCAN+rVV10 is usually too narrow, so it needn't be nearer the real one than the gap without.", "r²SCAN+rVV10 can choose the wrong magnetic order, or give one to a crystal that really has none."], "caution": "The crystal's structure or ground state is in some doubt; see the notes after the results.", "structure": {"cell": {"a": 7.477, "b": 4.708, "c": 8.162, "beta": 111.32}, "sites": [["Sr", "1a", 0, 0, 0], ["Eu", "1f", 0, 0.5, 0.5], ["I", "2m", 0.2582, 0, 0.7497], ["I", "2n", 0.2592, 0.5, 0.2561]], "relaxed_in": "r²SCAN+rVV10", "starting_structure": "a calculated one from the Alexandria database"}, "values": {"sites": {"Eu": {"isomer_shift_mm_per_s": -13.5, "quadrupole_coupling_mm_per_s": 2.59, "Vzz_1e21_V_per_m2": 2.06, "asymmetry": 0.02, "Vzz_axis": "at 63° to its shortest bond (to I)"}}}, "ground_state": {"method": "r²SCAN+rVV10", "program": "dft", "energy_above_hull_meV_per_atom": 14, "magnetic_order": "ferromagnetic", "kind_of_order_is_decided_in_this_method": false}, "notes_on_the_results": {"notes": ["No hyperfine field is given, since in our tests at Eu and Gd its contact part was 3 to 8 times the whole measured field.", "The remaining notes are on the crystal's structure and ground state.", "The magnetic order is undecided, since the lowest states are too close to rank with confidence.", "The gap depends on the order: in r²SCAN+rVV10 and on the same k-points, another state, with opposed spins and no net moment, has a gap that is 0.10 eV wider."]}, "run_times": {"this_property": ["r²SCAN+rVV10 single point with electric field gradients (6 atoms, 160 k-points, spin-polarised): 24 s on 16 vCPUs (AMD EPYC)."]}}